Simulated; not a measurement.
{"formula": "ScVTe2O8", "space_group": "P2_1/c", "property": "electric field gradients and quadrupole couplings", "method": {"name": "r²SCAN+rVV10", "program": "dft", "known_error": "In our tests on 74 crystals, 83 quadrupole couplings of various elements lay typically 10% from the measured ones, and within 25% four times in five, though small ones can be far off."}, "notes": ["The gradients are for atoms at rest. Vzz is the tensor's principal value of largest size. A coupling is the size of eQVzz/h, for the isotope's tabulated quadrupole moment Q (Stone, IAEA, INDC(NDS)-0833, 2021). A site's number counts its element's sites in the structure's order.", "Spin–orbit coupling is left out, which can move the gradients at and beside Te. In our tests it moved some heavy elements' by next to nothing, and Bi's in Bi₂Se₃ by over half.", "The remaining notes are on the crystal's structure and ground state.", "In our tests on thirteen oxides of pentavalent V, the gap in r²SCAN was from 13% narrower than the measured one to 30% wider, and more often wider."], "caution": "Some of these results are doubtful; see the notes after them.", "values": {"sites": {"Sc": {"Vzz_1e21_V_per_m2": -1.77, "asymmetry": 0.41, "isotope": "45Sc", "quadrupole_coupling_size_MHz": 9.4, "highest_NQR_line_MHz": 1.98}, "V": {"Vzz_1e21_V_per_m2": 2.89, "asymmetry": 0.82, "Vzz_axis": "at 77° to its shortest bond (to O)", "isotope": "51V", "quadrupole_coupling_size_MHz": 3.63, "highest_NQR_line_MHz": 0.722}, "Te1": {"Vzz_1e21_V_per_m2": -48.8, "asymmetry": 0.05}, "Te2": {"Vzz_1e21_V_per_m2": -54.0, "asymmetry": 0.46}, "O1": {"Vzz_1e21_V_per_m2": 10.4, "asymmetry": 0.3, "isotope": "17O", "quadrupole_coupling_size_MHz": 6.42, "highest_NQR_line_MHz": 1.89}, "O2": {"Vzz_1e21_V_per_m2": -2.72, "asymmetry": 0.56, "isotope": "17O", "quadrupole_coupling_size_MHz": 1.69, "highest_NQR_line_MHz": 0.48}, "O3": {"Vzz_1e21_V_per_m2": 9.64, "asymmetry": 0.29, "isotope": "17O", "quadrupole_coupling_size_MHz": 5.97, "highest_NQR_line_MHz": 1.76}, "O4": {"Vzz_1e21_V_per_m2": 5.5, "asymmetry": 0.25, "isotope": "17O", "quadrupole_coupling_size_MHz": 3.4, "highest_NQR_line_MHz": 1.01}, "O5": {"Vzz_1e21_V_per_m2": 10.9, "asymmetry": 0.13, "isotope": "17O", "quadrupole_coupling_size_MHz": 6.75, "highest_NQR_line_MHz": 2.02}, "O6": {"Vzz_1e21_V_per_m2": 10.7, "asymmetry": 0.3, "isotope": "17O", "quadrupole_coupling_size_MHz": 6.63, "highest_NQR_line_MHz": 1.96}, "O7": {"Vzz_1e21_V_per_m2": 11.5, "asymmetry": 0.68, "isotope": "17O", "quadrupole_coupling_size_MHz": 7.09, "highest_NQR_line_MHz": 1.98}, "O8": {"Vzz_1e21_V_per_m2": -2.04, "asymmetry": 0.16, "isotope": "17O", "quadrupole_coupling_size_MHz": 1.27, "highest_NQR_line_MHz": 0.378}}}, "structure": {"cell": {"a": 7.786, "b": 5.072, "c": 17.851, "beta": 112.03}, "sites": [["Sc", "4e", 0.0205, 0.2278, 0.1745], ["V", "4e", 0.2891, 0.2091, 0.4273], ["Te", "4e", 0.2059, 0.6551, 0.0663], ["Te", "4e", 0.3505, 0.7389, 0.2798], ["O", "4e", 0.0309, 0.0986, 0.5708], ["O", "4e", 0.1043, 0.0877, 0.904], ["O", "4e", 0.1152, 0.5641, 0.2521], ["O", "4e", 0.2426, 0.5656, 0.8614], ["O", "4e", 0.2621, 0.0359, 0.2156], ["O", "4e", 0.3424, 0.0926, 0.5295], ["O", "4e", 0.3633, 0.5705, 0.1763], ["O", "4e", 0.46, 0.1262, 0.919]], "relaxed_in": "r²SCAN+rVV10", "starting_structure": "a calculated one from the Materials Project"}, "ground_state": {"method": "r²SCAN+rVV10", "program": "dft", "energy_above_hull_meV_per_atom": 0, "magnetic_order": "none"}, "notes_on_the_results": {"notes": ["By Löwdin's projections, V's d orbitals hold 3.26 electrons, and dxy + dx²−y² − (dxz + dyz)/2 − dz² is +0.13, with z along the axis of Vzz. These counts move charge from anions to cations, so they compare only between sites with like neighbours, and to about 0.03 electron. A positive imbalance makes Vzz more positive, but uneven p orbitals, which aren't counted, often outweigh it.", "Where the asymmetry is near 1, Vzz's sign and axis say little."]}, "run_times": {"this_property": ["r²SCAN+rVV10 single point with electric field gradients (48 atoms, 70 k-points): 34 s on 16 vCPUs (AMD EPYC).", "r²SCAN+rVV10 single point (48 atoms, 70 k-points): 78 s on 16 vCPUs (AMD EPYC).", "Together these used 30 vCPU-minutes."]}}